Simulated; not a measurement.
{"formula": "GdLuO3", "space_group": "Pnma", "property": "phonon spectrum", "method": {"name": "harmonic phonons by finite displacements in r²SCAN", "program": "Our DFT code for the forces and phonopy 4.13 for the interpolation, with our own scripts for the force constants and sums", "known_error": "In our tests of r²SCAN, 11 of 136 crystals with a measured structure had an imaginary mode, and in 7 crystals whose lowest mode was at 20i to 73i cm⁻¹, VASP's lay within 9 cm⁻¹ of it."}, "notes": ["The force constants are from frozen waves at 8 distinct wavevectors, on a superlattice that is at least 11 Å across.", "The LO–TO splitting is from Born charges and ε∞ found by perturbation theory in our DFT code with PBEsol, on the crystal as relaxed in PBEsol, so the longitudinal modes and the highest frequency are less sure than the rest.", "The zone's boundary is listed only where a wave doubles the cell.", "The dispersion's lines are in the reciprocal axes of the conventional cell, and run from Γ up to the wave that doubles the primitive cell. A point with * is interpolated, which is least sure for the lowest branches, and can make a real mode imaginary. At ζ = 0 the longitudinal modes have their shift for that direction.", "A negative frequency is an imaginary one.", "Wavevectors q are in the reciprocal axes of the conventional cell.", "The remaining notes are on the crystal's structure and ground state.", "The gap in r²SCAN is typically 20 to 30% too narrow, by our tests.", "r²SCAN can choose the wrong magnetic order, or give one to a crystal that really has none."], "caution": "Some of these results are doubtful; see the notes after them.", "values": {"has_imaginary_modes": true, "most_imaginary_frequency_cm-1": -44, "most_imaginary_at": "q = (1/2, 0, 1/2)", "highest_frequency_cm-1": 645, "optical_frequencies_at_gamma_cm-1": [27, 52, 65, 79, 85, 94, 99, 102, 107, 111, 117, 121, 128, 139, 143, 144, 148, 152, 152, 178, 182, 199, 200, 204, 230, 233, 238, 263, 266, 287, 294, 326, 340, 342, 343, 375, 382, 383, 394, 414, 428, 430, 435, 453, 455, 464, 471, 480, 489, 504, 514, 525, 529, 530, 571, 639, 645], "frequencies_at_zone_boundary_cm-1": {"q = (1/2, 0, 1/2)": [-44, -44, 63, 63, 91, 91, 92, 92, 94, 94, 95, 95, 118, 118, 122, 122, 154, 154, 157, 157, 157, 157, 172, 172, 194, 194, 219, 219, 239, 239, 287, 287, 307, 307, 317, 317, 349, 349, 394, 394, 394, 394, 407, 407, 427, 427, 467, 467, 467, 467, 471, 471, 515, 515, 528, 528, 619, 619, 632, 632], "q = (0, 0, 1/2)": [16, 16, 58, 58, 73, 73, 74, 74, 86, 86, 98, 98, 132, 132, 135, 135, 143, 143, 154, 154, 158, 158, 177, 177, 181, 181, 208, 208, 232, 232, 265, 265, 297, 297, 353, 353, 357, 357, 382, 382, 387, 387, 408, 408, 429, 429, 465, 465, 485, 485, 485, 485, 518, 518, 544, 544, 616, 616, 624, 624], "q = (1/2, 0, 0)": [40, 40, 61, 61, 77, 77, 85, 85, 87, 87, 101, 101, 123, 123, 139, 139, 143, 143, 145, 145, 165, 165, 179, 179, 190, 190, 212, 212, 237, 237, 278, 278, 305, 305, 324, 324, 354, 354, 380, 380, 394, 394, 420, 420, 438, 438, 465, 465, 490, 490, 498, 498, 513, 513, 523, 523, 607, 607, 637, 637], "q = (1/2, 1/2, 0)": [45, 45, 45, 45, 77, 77, 77, 77, 97, 97, 97, 97, 141, 141, 141, 141, 155, 155, 155, 155, 167, 167, 167, 167, 188, 188, 188, 188, 262, 262, 262, 262, 305, 305, 305, 305, 390, 390, 390, 390, 402, 402, 402, 402, 447, 447, 447, 447, 498, 498, 498, 498, 514, 514, 514, 514, 621, 621, 621, 621], "q = (0, 1/2, 1/2)": [45, 45, 61, 61, 72, 72, 88, 88, 93, 93, 95, 95, 113, 113, 130, 130, 142, 142, 155, 155, 168, 168, 172, 172, 185, 185, 208, 208, 229, 229, 263, 263, 298, 298, 338, 338, 370, 370, 375, 375, 407, 407, 407, 407, 433, 433, 462, 462, 485, 485, 485, 485, 515, 515, 544, 544, 618, 618, 619, 619], "q = (0, 1/2, 0)": [51, 51, 55, 55, 57, 57, 89, 89, 92, 92, 101, 101, 117, 117, 128, 128, 130, 130, 148, 148, 172, 172, 182, 182, 201, 201, 210, 210, 241, 241, 276, 276, 276, 276, 330, 330, 368, 368, 384, 384, 410, 410, 420, 420, 441, 441, 462, 462, 488, 488, 491, 491, 520, 520, 525, 525, 563, 563, 642, 642], "q = (1/2, 1/2, 1/2)": [68, 68, 68, 68, 78, 78, 78, 78, 103, 103, 103, 103, 113, 113, 113, 113, 144, 144, 144, 144, 176, 176, 176, 176, 199, 199, 199, 199, 269, 269, 269, 269, 306, 306, 306, 306, 387, 387, 387, 387, 390, 390, 390, 390, 453, 453, 453, 453, 468, 468, 468, 468, 518, 518, 518, 518, 626, 626, 626, 626]}, "dispersion_cm-1": {"(ζ, 0, 0)": {"ζ = 0": [0, 0, 0, 27, 52, 71, 79, 85, 94, 99, 102, 107, 111, 117, 121, 128, 141, 143, 148, 152, 152, 152, 178, 182, 199, 200, 211, 230, 233, 262, 263, 287, 294, 322, 326, 340, 342, 343, 375, 382, 394, 414, 428, 430, 430, 435, 453, 455, 464, 480, 489, 494, 514, 525, 529, 530, 571, 617, 639, 645], "ζ = 1/4*": [37, 40, 54, 67, 69, 73, 75, 79, 87, 89, 98, 109, 110, 114, 121, 131, 138, 146, 146, 149, 163, 169, 170, 181, 199, 209, 212, 218, 218, 255, 277, 282, 291, 319, 322, 336, 346, 349, 378, 385, 389, 398, 425, 431, 434, 434, 459, 465, 472, 486, 490, 501, 509, 520, 523, 531, 579, 623, 632, 645], "ζ = 1/2": [40, 40, 61, 61, 77, 77, 85, 85, 87, 87, 101, 101, 123, 123, 139, 139, 143, 143, 145, 145, 165, 165, 179, 179, 190, 190, 212, 212, 237, 237, 278, 278, 305, 305, 324, 324, 354, 354, 380, 380, 394, 394, 420, 420, 438, 438, 465, 465, 490, 490, 498, 498, 513, 513, 523, 523, 607, 607, 637, 637]}, "(0, ζ, 0)": {"ζ = 0": [0, 0, 0, 52, 65, 79, 85, 92, 94, 99, 102, 111, 114, 117, 121, 128, 139, 143, 144, 148, 152, 178, 178, 182, 199, 204, 222, 230, 233, 238, 263, 266, 287, 294, 326, 342, 343, 375, 382, 383, 394, 414, 425, 428, 435, 453, 455, 464, 471, 480, 489, 504, 514, 525, 529, 530, 539, 571, 639, 645], "ζ = 1/4*": [28, 30, 44, 52, 62, 78, 80, 86, 94, 99, 99, 105, 118, 119, 123, 133, 136, 137, 143, 148, 154, 180, 181, 191, 192, 203, 211, 224, 238, 240, 268, 268, 283, 288, 326, 337, 352, 375, 377, 395, 400, 406, 421, 425, 434, 456, 457, 468, 470, 484, 491, 500, 516, 523, 527, 528, 548, 570, 640, 644], "ζ = 1/2": [51, 51, 55, 55, 57, 57, 89, 89, 92, 92, 101, 101, 117, 117, 128, 128, 130, 130, 148, 148, 172, 172, 182, 182, 201, 201, 210, 210, 241, 241, 276, 276, 276, 276, 330, 330, 368, 368, 384, 384, 410, 410, 420, 420, 441, 441, 462, 462, 488, 488, 491, 491, 520, 520, 525, 525, 563, 563, 642, 642]}, "(0, 0, ζ)": {"ζ = 0": [0, 0, 0, 27, 52, 65, 79, 89, 94, 99, 102, 107, 111, 117, 121, 139, 142, 143, 144, 152, 152, 152, 178, 182, 200, 204, 217, 233, 238, 263, 266, 280, 287, 294, 331, 340, 342, 343, 382, 383, 394, 414, 428, 430, 435, 453, 455, 464, 471, 474, 489, 504, 507, 514, 525, 529, 571, 600, 639, 645], "ζ = 1/4*": [17, 38, 43, 53, 72, 75, 79, 84, 86, 87, 89, 99, 112, 116, 121, 139, 141, 146, 152, 154, 155, 157, 177, 191, 200, 201, 206, 218, 220, 254, 262, 270, 291, 300, 343, 345, 346, 355, 372, 389, 400, 408, 409, 414, 424, 437, 462, 463, 473, 479, 498, 506, 510, 516, 529, 538, 587, 608, 634, 639], "ζ = 1/2": [16, 16, 58, 58, 73, 73, 74, 74, 86, 86, 98, 98, 132, 132, 135, 135, 143, 143, 154, 154, 158, 158, 177, 177, 181, 181, 208, 208, 232, 232, 265, 265, 297, 297, 353, 353, 357, 357, 382, 382, 387, 387, 408, 408, 429, 429, 465, 465, 485, 485, 485, 485, 518, 518, 544, 544, 616, 616, 624, 624]}}, "density_of_states": {"bin_width_cm-1": 40, "percent_of_modes": [2, 8, 12, 11, 10, 5, 5, 5, 4, 8, 7, 7, 8, 3, 1, 5, 0], "percent_imaginary": 0.3}, "mean_frequency_cm-1": null, "zero_point_energy_meV_per_atom": null, "vibrational_entropy_J_per_K_mol_atoms": null, "isochoric_heat_capacity_J_per_K_mol_atoms": null}, "structure": {"cell": {"a": 5.905, "b": 8.263, "c": 5.632}, "sites": [["Gd", "4c", 0.0563, 0.25, 0.4805], ["Lu", "4a", 0, 0, 0], ["O", "4c", 0.4319, 0.25, 0.6406], ["O", "8d", 0.191, 0.5742, 0.6874]], "relaxed_in": "r²SCAN", "starting_structure": "a calculated one from the Materials Project"}, "ground_state": {"method": "r²SCAN", "program": "our DFT code", "energy_above_hull_meV_per_atom": 46, "magnetic_order": "antiferromagnetic"}, "notes_on_the_results": {"notes": ["There are imaginary modes at 1 of the 8 wavevectors that were calculated. The lowest calculated mode is 44i cm⁻¹ at q = (1/2, 0, 1/2). It has 57% of its kinetic energy on Gd, 27% on O and 16% on Lu, and moves the atoms mostly along b. O moves furthest. So the crystal would distort at 0 K, unless zero-point motion prevents it. Heat can make such a structure stable, which harmonic phonons can't show.", "The optical frequencies at Γ are without the shift of the longitudinal modes, which takes none above the highest.", "The sums over the modes don't count as values, since they need every mode to be real. With every imaginary mode, which is 0.3% of all, taken as a real one of the same size, the sums over the zone give a mean frequency of 286 cm⁻¹, a zero-point energy of 53.2 meV per atom, and at 298 K an entropy of 25.4 and a heat capacity of 20.6 J/(K·mol of atoms).", "The forces are those of its calculated antiferromagnetic order at 0 K.", "The remaining notes are on the crystal's structure and ground state.", "Another structure of this formula, one built by analogy with a form of GdErO₃, in space group C2, lies 35 meV per atom below the crystal."]}, "run_times": {"this_property": ["Our DFT code, r²SCAN single point (20 atoms, 32 k-points, spin-polarised): 52 s on 4 vCPUs (AMD EPYC).", "Our DFT code, r²SCAN single point, 80 runs (spin-polarised): from 16 s (20 atoms, 32 k-points) to 66 s (40 atoms, 16 k-points) on 16 vCPUs (AMD EPYC), summing to 55 min.", "Our DFT code, PBEsol single point, 2 runs (20 atoms, spin-polarised): 25 s (36 k-points) and 97 s (150 k-points) on 4 vCPUs (AMD EPYC).", "Our DFT code, PBEsol relaxation (20 atoms, 36 k-points, spin-polarised, 6 steps): 21 s on 16 vCPUs (AMD EPYC).", "Our DFT code, PBEsol single point with band energies, 2 runs (20 atoms, 150 k-points, spin-polarised): 28 s (bands at 15 k-points) and 49 s (bands at 72 k-points) on 16 vCPUs (AMD EPYC).", "Our DFT code, PBEsol DFPT permittivity and Born charges with their ground state (20 atoms, 36 k-points, 144-point k-mesh for the field's response in a reduced basis, spin-polarised): 4.1 min on 16 vCPUs (AMD EPYC).", "phonopy, phonon spectrum and thermal properties from given force constants (20 atoms): 11 s on 4 vCPUs (Intel Xeon).", "phonopy, phonon density of states from given force constants (20 atoms): 3 s on 4 vCPUs (AMD EPYC).", "phonopy, phonon dispersion from given force constants (20 atoms): 2 s on 4 vCPUs (AMD EPYC).", "Together these used 16 vCPU-hours."]}}